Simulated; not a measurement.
{"formula": "Ce2HgI6", "space_group": "P-31m", "property": "a calculation that gave no result", "of": {"calculation": "an absorption spectrum", "settings": {"gap": "HSE06", "wavelength": 589, "thickness": 500}}, "method": {"name": "an absorption spectrum, for the crystal as relaxed in r²SCAN+rVV10", "program": "dft"}, "notes": ["The remaining notes are on the crystal's structure and ground state.", "r²SCAN leaves the 4f electron of trivalent Ce at the Fermi level, which can make an insulator a metal. A partly filled 4f shell has several states in r²SCAN, and a calculation can end in one that is up to 0.1 eV per atom above the lowest.", "Beside the open 4f shell of trivalent Ce, Eu or Yb, the gap in r²SCAN+rVV10 usually opens at the 4f levels, and was 4 to 8 times too narrow in our tests on five oxides.", "With spin–orbit coupling a gap in r²SCAN+rVV10 is usually too narrow, so it needn't be nearer the real one than the gap without.", "r²SCAN+rVV10 can choose the wrong magnetic order, or give one to a crystal that really has none."], "caution": "The crystal's structure or ground state is in some doubt; see the notes after the results.", "structure": {"cell": {"a": 8.09, "c": 7.605}, "sites": [["Ce", "2c", "1/3", "2/3", 0], ["Hg", "1b", 0, 0, 0.5], ["I", "6k", 0.3776, 0, 0.2446]], "relaxed_in": "r²SCAN+rVV10", "starting_structure": "a calculated one from the Alexandria database"}, "notes_on_the_results": {"notes": ["The electrons settled in another state when the spectrum was calculated.", "The remaining notes are on the crystal's structure and ground state.", "The crystal's relaxation moved far from the starting structure.", "The crystal's strongest bonds, judged by their lengths, formed layers before its relaxation, and now form a three-dimensional network.", "The magnetic order is undecided, since the lowest states are too close to rank with confidence.", "A distortion to a lower symmetry strains the crystal by up to 0.4% and shifts atoms by up to 0.02 Å, which is averaged out in the structure that is given.", "The ground state's band edges weren't searched for again with spin–orbit coupling, so its gap with that may be too wide."]}, "run_times": {"this_calculation": ["r²SCAN+rVV10 single point with independent-particle optics (18 atoms, 45 k-points, 188 empty bands, k·p interpolation between the k-points, spin-polarised): 37 min on 32 vCPUs (Intel Xeon)."], "relaxation_and_ground_state": ["The learned potential PET-MAD, first guess at the structure, which DFT may not use (9 atoms): 12 s on 4 vCPUs (Intel Xeon).", "r²SCAN+rVV10 single point, 8 runs (9 atoms): from 57 s (80 k-points, light settings) to 3.1 min (4×4×4 k-mesh, spin-polarised, light settings) on 4 vCPUs (Intel Xeon), summing to 15 min.", "r²SCAN+rVV10 single point, 18 runs (spin-polarised): from 25 s (18 atoms, 32 k-points, light settings) to 15 min (18 atoms, 48 k-points, light settings) on 16 vCPUs, summing to 52 min.", "r²SCAN+rVV10 relaxation, 7 runs (spin-polarised): from 37 s (9 atoms, 5×5×5 k-mesh, 2 steps) to 13 min (18 atoms, 24 k-points, 11 steps) on 16 vCPUs, summing to 56 min.", "r²SCAN+rVV10 single point with band energies, 3 runs (18 atoms, spin-polarised): from 95 s (18 k-points, bands at 15 k-points) to 10 min (45 k-points, bands at 69 k-points) on 16 vCPUs, summing to 14 min.", "HSE06 single point with band energies (18 atoms, 12 k-points, bands at 3 k-points, spin-polarised): 11 min on 32 vCPUs (Intel Xeon).", "r²SCAN+rVV10+SOC single point with band energies (18 atoms, 18 k-points, bands at 15 k-points): 86 min on 16 vCPUs (Intel Xeon).", "Together these used 62 vCPU-hours."]}}